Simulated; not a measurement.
{"formula": "SrAs2O6", "space_group": "P6_3/mcm", "property": "surface energy and band edges", "of": {"face": "(1 0 -1 0)", "termination": "half a plane of SrO2, with As at 1.40 Å beneath it as cut"}, "method": {"name": "r²SCAN on a slab, with HSE06 for the band edges that are marked so", "program": "dft", "known_error": "In our tests on ten faces, ionisation energies were on average 0.4 eV off in HSE06 and 0.8 in r²SCAN, and up to 1.1 and 1.7 too low (MgO), and seven faces' affinities 0.3 and 0.4 eV off on average, and up to 0.9 and 1.2; the surface energy is untested."}, "notes": ["The band edges are the crystal's own, and leave out the face's states in the gap.", "The cut leaves half of one plane on each side, and a face that ends in a whole plane can have very different values.", "The cut breaks 7.5 As–O (1.84 Å) and 7.5 Sr–O (2.52 Å) bonds per nm², for the two new faces together.", "The slab is bare and stoichiometric. A learned potential (PET-OMat) chose its cut and starting positions, from which r²SCAN relaxed it, with its middle held. A reconstruction may have been missed.", "The remaining notes are on the crystal's structure and ground state.", "The gap in r²SCAN is typically 20 to 30% too narrow, by our tests."], "values": {"surface_energy_J_per_m2": 0.97, "ionisation_energy_eV": 7.41, "electron_affinity_eV": 3.02, "ionisation_energy_hse06_eV": 8.26, "electron_affinity_hse06_eV": 2.69, "gap_at_face_eV": 3.7, "filled_surface_states_above_valence_top_eV": 0.69, "tensile_surface_stress_averaged_over_directions_N_per_m": -0.4, "outer_atoms_move_out_from_slab_middle_A": {"O": 0.01, "Sr": -0.24}}, "structure": {"cell": {"a": 4.868, "c": 10.926}, "sites": [["Sr", "2a", 0, 0, 0.25], ["As", "4d", "1/3", "2/3", 0], ["O", "12k", 0.3826, 0, 0.0949]], "relaxed_in": "r²SCAN", "starting_structure": "a calculated one from the Materials Project", "slab": {"atoms": 90, "thickness_A": 21.1, "surface_cell": {"a": 4.87, "b": 10.93, "gamma": 90.0}}}, "ground_state": {"method": "r²SCAN", "program": "dft", "energy_above_hull_meV_per_atom": 0, "magnetic_order": "none"}, "notes_on_the_results": {"notes": ["Another cut of this face gives 0.9 J/m²."]}, "run_times": {"this_property": ["The learned potential PET-OMat, first guess at the structure, which DFT may not use (18 atoms): 10 s on 4 vCPUs (Intel Xeon).", "The learned potential PET-OMat, screening and relaxations of candidate slabs, 3 runs (at most 128 atoms): from 2.4 min (1 face) to 10 min (14 faces) on 16 vCPUs (AMD EPYC), summing to 15 min.", "r²SCAN relaxation in a fixed cell, 8 runs (8 k-points, cell with vacuum): from 34 s (54 atoms, 5 steps) to 2.2 min (90 atoms, 5 steps) on 16 vCPUs, summing to 9.2 min.", "r²SCAN single point, 11 runs (cell with vacuum): from 14 s (72 atoms, 3 k-points) to 83 s (108 atoms, 10 k-points) on 16 vCPUs (Intel Xeon), summing to 7.1 min.", "r²SCAN single point, 4 runs: from 26 s (18 atoms, 60 k-points) to 51 s (54 atoms, 6 k-points, cell with vacuum) on 4 vCPUs (Intel Xeon), summing to 2.6 min.", "r²SCAN single point with band energies, 4 runs (10 k-points, cell with vacuum): from 68 s (90 atoms, bands at 18 k-points) to 3.7 min (108 atoms, bands at 18 k-points) on 16 vCPUs (Intel Xeon), summing to 9.8 min.", "r²SCAN single point with band energies, 2 runs (18 atoms, bands at 1 k-point): 10 s (50 k-points) and 15 s (32 k-points) on 4 vCPUs (Intel Xeon).", "HSE06 single point with band energies (18 atoms, 32 k-points, bands at 2 k-points): 17 s on 16 vCPUs (AMD EPYC).", "HSE06 single point, 4 runs (cell with vacuum): from 86 s to 5.1 min (both of those: 54 atoms, 6 k-points) on 16 vCPUs (Intel Xeon), summing to 11 min.", "Together these used 14 vCPU-hours.", "These runs were for 4 cuts of its faces together."]}}